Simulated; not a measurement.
{"formula": "Ta2Nb4Mo", "space_group": "P-1", "property": "orbital make-up of the electronic states", "method": {"name": "r²SCAN, with Löwdin's projections of the states", "program": "our DFT code", "known_error": "In our tests on 61 crystals, our DFT code and VASP agreed within 0.05 eV on a centre and 1 point on a share nine times in ten, but another choice of orbitals often changes a share by 10 to 60% of itself, and typically moves a centre by 0.1 eV, or by 0.3 for an early metal's d and 0.7 for a metal's p."}, "notes": ["Our DFT code projects the states on free atoms' orbitals, made orthogonal by Löwdin's method, and our own script averages over energy, so counts and shares are approximate.", "A shell's centre is the mean energy of the middle 80% of its filled states, over all its element's atoms, and its marks are the means around their 10% and 90% points. Its count includes its share of the bonds, so a formally empty shell has one too.", "Energies are from the Fermi level, and states are counted down to −17 eV. A shell may have gaps between its marks, so its centre is a mean and needn't be a level. Weight in a distant band can pull a mark far out, and the centre too.", "Densities of states are of both spins, and are converged to about 5%, except beside narrow peaks and in dips. Those at the Fermi level are averaged over about 0.1 eV, so beside a steep edge they take in its tail.", "The rest of the states lies in shells that aren't named, such as most elements' outer s, or in no orbital, as between the atoms. Most metals' empty p shells aren't projected on, so their neighbours' counts and shares take in part of that weight.", "These states are calculated without spin–orbit coupling, which would split Ta 5d."], "structure": {"cell": {"a": 2.881, "b": 7.062, "c": 7.076, "alpha": 117.52, "beta": 98.13, "gamma": 97.09}, "sites": [["Ta", "2i", 0.281, 0.7168, 0.1379], ["Nb", "2i", 0.1283, 0.8608, 0.5756], ["Nb", "2i", 0.4378, 0.5749, 0.7151], ["Mo", "1a", 0, 0, 0]], "relaxed_in": "r²SCAN", "starting_structure": "a calculated one from the Alexandria database"}, "values": {"filled_shells": {"Ta 5d": {"electrons_per_atom": 3.9, "centre_eV": -1.79, "lower_mark_eV": -3.6, "upper_mark_eV": -0.3}, "Nb 4d": {"electrons_per_atom": 4.3, "centre_eV": -1.73, "lower_mark_eV": -3.5, "upper_mark_eV": -0.3}, "Mo 4d": {"electrons_per_atom": 5.3, "centre_eV": -1.98, "lower_mark_eV": -3.6, "upper_mark_eV": -0.5}}, "states_at_the_fermi_level_per_eV_per_atom": 1.16, "mean_states_per_eV_per_atom_in_ranges_from_the_fermi_level": {"−1.5 to 0 eV": 1.36, "−0.3 to 0 eV": 1.34, "0 to 0.3 eV": 0.99, "0 to 1.5 eV": 0.58}, "shares_at_the_fermi_level_percent": {"Nb 4d": 50, "Ta 5d": 27, "Mo 4d": 8, "the rest": 15}, "states_at_the_fermi_level_per_eV_per_atom_of_its_element": {"Ta 5d": 1.09, "Nb 4d": 1.02, "Mo 4d": 0.67}}, "ground_state": {"method": "r²SCAN", "program": "our DFT code", "energy_above_hull_meV_per_atom": 37, "magnetic_order": "none"}, "notes_on_the_results": {"notes": ["Within 1.5 eV of the Fermi level the density of states, per eV and atom and averaged over about 0.1 eV, is highest (1.72) at the lower end of that range. Within 1.5 eV of the Fermi level it is lowest (0.42) at +0.95 eV."]}, "run_times": {"this_property": ["Our DFT code, r²SCAN single point with density of states (7 atoms, 468 k-points, 2,783-point k-mesh for the density of states): 53 s on 16 vCPUs (AMD EPYC)."]}}